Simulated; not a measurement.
{"formula": "BaPd", "space_group": "Pnma", "property": "Bader charges", "method": {"name": "r²SCAN, with Bader's analysis of the density", "program": "our DFT code", "known_error": "In our tests on over 100 crystals, our DFT code's and VASP's mean charges of an element differed by 0.01 e in the median, and by about 0.3 e at most, in perchlorates, where our DFT code's match a calculation with all the electrons."}, "notes": ["A Bader charge is not an oxidation state: in a salt it's usually smaller, and in an alloy it also counts how the atoms share the space.", "Our own script averages the atoms' charges, and gives any maximum of the density on a bond between two like atoms of a non-metal or metalloid to those atoms.", "Electrons between the atoms, as in an electride, count as an atom's unless the density has a maximum there."], "caution": "The crystal's structure or ground state is in some doubt; see the notes after the results.", "structure": {"cell": {"a": 8.356, "b": 4.68, "c": 6.252}, "sites": [["Ba", "4c", 0.1838, 0.25, 0.1303], ["Pd", "4c", 0.0354, 0.25, 0.6227]], "relaxed_in": "r²SCAN", "starting_structure": "a calculated one from the Alexandria database"}, "values": {"mean_charges_e": {"Ba": 1.15, "Pd": -1.15}, "mean_basin_volumes_Å3": {"Ba": 29.3, "Pd": 31.8}}, "ground_state": {"method": "r²SCAN", "program": "our DFT code", "energy_above_hull_meV_per_atom": 23, "magnetic_order": "none"}, "notes_on_the_results": {"notes": ["The remaining notes are on the crystal's structure and ground state.", "The crystal lies 23 meV per atom above another structure of this formula, one from the Materials Project in space group P6_3/mmc.", "Another structure of this formula, one from the Materials Project in space group Cmcm, lies 15 meV per atom below the crystal."]}, "run_times": {"this_property": ["Our DFT code, r²SCAN single point with Bader charges (8 atoms, 360 k-points): 49 s on 4 vCPUs (Intel Xeon)."]}}